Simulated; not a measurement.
{"formula": "NbMoRhIr", "space_group": "Pmmm", "property": "Bader charges", "method": {"name": "r²SCAN, with Bader's analysis of the density", "program": "our DFT code", "known_error": "In our tests on over 100 crystals, our DFT code's and VASP's mean charges of an element differed by 0.01 e in the median, and by about 0.3 e at most, in perchlorates, where our DFT code's match a calculation with all the electrons."}, "notes": ["A Bader charge is not an oxidation state: in a salt it's usually smaller, and in an alloy it also counts how the atoms share the space.", "Our own script averages the atoms' charges, and gives any maximum of the density on a bond between two like atoms of a non-metal or metalloid to those atoms.", "Electrons between the atoms, as in an electride, count as an atom's unless the density has a maximum there.", "The values leave out spin–orbit coupling."], "values": {"mean_charges_e": {"Nb": 1.28, "Mo": 0.6, "Rh": -0.72, "Ir": -1.16}, "mean_basin_volumes_Å3": {"Nb": 12.3, "Mo": 13.8, "Rh": 15.9, "Ir": 18.5}}, "structure": {"cell": {"a": 3.892, "b": 3.932, "c": 3.959}, "sites": [["Nb", "1a", 0, 0, 0], ["Mo", "1g", 0, 0.5, 0.5], ["Rh", "1f", 0.5, 0.5, 0], ["Ir", "1d", 0.5, 0, 0.5]], "relaxed_in": "r²SCAN", "starting_structure": "a calculated one from the Alexandria database"}, "ground_state": {"method": "r²SCAN", "program": "our DFT code", "energy_above_hull_meV_per_atom": 52, "magnetic_order": "none"}, "run_times": {"this_property": ["Our DFT code, r²SCAN single point with Bader charges (4 atoms, 3,456 k-points): 32 s on 4 vCPUs (AMD EPYC)."]}}